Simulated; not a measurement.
{"step": "Al(CH2CHCH2)Cl2* → Al(CH2CHCH2)Cl* + Cl*", "face": "NiAl(100)", "about": "Part of a network of reactions for the thermal atomic layer deposition of NiAl on itself. The slab was cut from the crystal at rev-vdW-DF2's lattice (a = 2.881 Å), and is 8.6 Å thick, with its lowest 57% of atoms held and Al outermost. In rev-vdW-DF2 its surface energy is 26% above that of the lowest face that was tried, (110), at chemical potentials midway between those of the film's equilibria with its two neighbouring solids. In rev-vdW-DF2's tests of this slab with Cl, CO and an adatom, a finer k-mesh than the energies' moved an energy of adsorption by up to 0.02 eV (1.4%), a wider cell (where the site was the same) by 0.007 eV (0.4%), and more held layers by 0.03 eV (1.9%), where the percentages are of those energies' mean size.", "method": "Plane-wave PAW DFT in our DFT code. rev-vdW-DF2 made the structures and vibrations, from starts that learned potentials proposed, and r²SCAN+rVV10, optB88-vdW and RPBE are single points on those structures. optB88-vdW is close kin to rev-vdW-DF2, so their agreement shows little, and RPBE has no dispersion, so it binds large fragments too weakly. A star marks what is adsorbed. Each fragment is alone in its cell on a clean face, where a film that grows is crowded and rough. Energies are electronic, with no zero-point energy unless they say so. The slab is Al48Ni36, with its lowest 48 atoms held, in a cell of 1.00 nm² by 25 Å, with a dipole correction. Its k-mesh is 2×2 shifted for structures and 3×3 shifted for energies, which are extrapolated from a Gaussian smearing of 0.2 eV. Each energy had a search for lower electronic states. rev-vdW-DF2's also tested for a magnet, and the other methods have spin only where it found one. Wavenumbers are with the slab held still, so by the reduced mass the stretch of a bond to one of its atoms is too low, by up to about half where that atom is much the lighter. Reactants and products are each at their lowest found, and apart, from runs that aren't among those timed here. Free molecules and solids were relaxed in rev-vdW-DF2 too, in cells and meshes of their own, and each method has one cutoff for them and the slab. Atoms count as bonded within 1.22 times the sum of their covalent radii plus 0.1 Å, and hollows of different stacking aren't told apart.", "search": "The learned potential PET-MAD began 18 scans and 40 guesses with the bonds half made, and refined the lowest, which it also tried at 24 other places. Another learned potential climbed from 32 copies of the lowest tops. DFT tried 3 of the lowest paths, and a lower one may exist. Moves between sites and conformers are taken to be faster than the step. One calculator jumped between all these structures, which is the likely cause of any warning on its trajectory's energy.", "known_errors": ["Against 15 barriers of small molecules on Ru, Rh, Ir and NiAl, derived from measurements (three are those of functionals that match molecular beams, one of them RPBE), the mean absolute error was 0.41 eV (46% of the mean size) in rev-vdW-DF2, 0.50 (55%) in r²SCAN+rVV10, 0.35 (39%) in optB88-vdW and 0.16 (18%) in RPBE. On average rev-vdW-DF2 put the 7 from the gas 0.56 eV (77%) too low, the 5 splittings on the surface 0.29 eV (31%) too low and the 3 recombinations 0.28 eV (22%) too high. In rev-vdW-DF2, 29 differences between them of over 0.2 eV (0.87 on average) were 58% off, and 86% had the right sign. So rev-vdW-DF2 missed our pass mark (0.2 eV and 25%, with differences under 50% off and 85% right in sign). RPBE met it. Trends between faces are barely tested. No measured case had a halogen, a precursor or a large ligand, or was on Mo or a silicide.", "In all 26 whole reactions that were checked against tabulated enthalpies (of metal halides, carbonyls and RuO₄), all four methods put the way from the gaseous precursor to the film too far uphill, by a mean 1.6 to 1.9 eV a molecule (47% to 57% of the mean size). Their spread doesn't show this error, and how it's shared among the steps is unknown.", "A random 162 steps were searched again on PET-MAD alone, about three times as hard and from another seed. In rev-vdW-DF2 its top was over 0.1 eV lower (about 14% of a typical barrier) in 24, and that much higher in 11. Only 10 of the lower ones were converged saddles that lead to the products, and those were at most 0.5 eV lower.", "As a test of the program alone, VASP made r²SCAN+rVV10 single points on the same structures for 1099 steps of smaller fragments without spin. Its barriers differed from our DFT code's by a mean 0.004 eV (0.6% of their mean size), and by at most 0.03."], "outcome": "The top is a saddle that was converged on DFT's forces, with a negative curvature along its mode. DFT relaxations from its two sides gave the structures before and after it. Those could stop at 0.05 eV/Å, so either may be a shelf and no true minimum.", "top_above_the_reactants_eV": {"rev-vdW-DF2": 0.06, "r²SCAN+rVV10": 0.21, "optB88-vdW": 0.01, "RPBE": 0.08, "range": "0.20 eV, of values near zero (0.20 eV without RPBE)"}, "top_above_the_free_molecule_eV": {"rev-vdW-DF2": -3.24, "r²SCAN+rVV10": -3.39, "optB88-vdW": -3.31, "RPBE": -1.85, "range": "1.54 eV, 52% of their mean size (0.15 eV without RPBE)", "signs": "agree"}, "reaction_energy_eV": {"rev-vdW-DF2": -0.16, "r²SCAN+rVV10": -0.13, "optB88-vdW": -0.14, "RPBE": -0.32, "range": "0.19 eV, 101% of their mean size (0.03 eV without RPBE)", "signs": "agree"}, "rates": {"about": "By transition-state theory, at kT/h over the highest in free energy of the top and the two sides, with no tunnelling, diffusion or count of equivalent paths. Where two fragments meet, a constant is per site, and is to be multiplied by both coverages. The adsorbate's atoms vibrate harmonically on a rigid slab, with imaginary modes and those under 50 cm⁻¹ raised to that, which understates the entropy of what is loosely bound.", "°C": [200, 300, 400], "forward": {"rev-vdW-DF2_zero_point_change_to_the_top_eV": -0.02, "rev-vdW-DF2_prefactor_over_the_top_at_300_°C_per_s": "4.0e+12", "log10_rate_constant_per_s": {"rev-vdW-DF2": [12.1, 12.3, 12.3], "r²SCAN+rVV10": [10.5, 10.9, 11.2], "optB88-vdW": [12.7, 12.7, 12.7], "RPBE": [11.9, 12.0, 12.1], "range": [2.2, 1.8, 1.5], "range_without_RPBE": [2.2, 1.8, 1.5]}}, "backward": {"rev-vdW-DF2_zero_point_change_to_the_top_eV": 0.0, "rev-vdW-DF2_prefactor_over_the_top_at_300_°C_per_s": "2.0e+12", "log10_rate_constant_per_s": {"rev-vdW-DF2": [9.9, 10.3, 10.6], "r²SCAN+rVV10": [8.7, 9.3, 9.7], "optB88-vdW": [10.7, 10.9, 11.1], "RPBE": [8.0, 8.7, 9.3], "range": [2.7, 2.2, 1.8], "range_without_RPBE": [2.0, 1.6, 1.4]}}, "from_the_gas": {"about": "Of an ideal gas that is trapped at every collision, and then either leaves or takes this step, on 15 sites a nm².", "collisions_per_site_and_s_at_10_Pa": [6900.0, 6200.0, 5700.0], "log10_chance_per_collision": {"rev-vdW-DF2": [0.0, 0.0, 0.0], "r²SCAN+rVV10": [0.0, 0.0, 0.0], "optB88-vdW": [0.0, 0.0, 0.0], "RPBE": [0.0, 0.0, 0.0], "range": [0.0, 0.0, 0.0], "range_without_RPBE": [0.0, 0.0, 0.0]}}}, "in_rev-vdW-DF2": {"apart": {"Al(CH2CHCH2)Cl2*": "Al to 2 Al; C to 1 Al (×3); Cl to 1 Al", "Al(CH2CHCH2)Cl*": "Al to 4 Al; C to 1 Al (×3)", "Cl*": "Cl to 2 Al"}, "along_the_path": {"before": {"eV_against_the_top_on_the_structures_mesh": -0.03, "parting_Al1–Cl10_Å": 2.47, "bonded": "Al to 1 Al; C to 1 Al (×2); Cl to 1 Al (×2)"}, "top": {"eV_against_the_top_on_the_structures_mesh": 0.0, "parting_Al1–Cl10_Å": 2.9, "bonded": "Al to 1 Al; C to 1 Al (×2); Cl to 1 Al (×2)"}, "after": {"eV_against_the_top_on_the_structures_mesh": -0.03, "parting_Al1–Cl10_Å": 3.69, "bonded": "Al to 2 Al; C to 1 Al (×2); Cl to 1 Al (×2)"}}, "at_the_top": {"bonds_to_the_slab_Å": {"Al1–Al(s)": [2.48], "C5–Al(s)": [2.08], "C7–Al(s)": [2.02], "Cl10–Al(s)": [2.28], "Cl11–Al(s)": [2.37]}, "own_bonds_Å": {"Al1–C2": 1.98, "C2–C5": 1.55, "C5–C7": 1.55, "Al1–Cl11": 2.36}, "bader_charge_e": -2.68, "bader_charges_e": {"Al1": 1.03, "C2": -0.66, "C5": -0.59, "C7": -0.65, "Cl10": -0.85, "Cl11": -0.89}, "work_function_eV": {"clean": 4.22, "with_it": 4.26}, "largest_move_of_a_slab_atom_Å": 0.19, "wavenumbers_cm-1": "51i 65 77 91 109 139 161 179 219 238 251 313 340 403 537 575 613 648 825 925 965 995 1037 1105 1133 1207 1362 1375 2838 2847 2915 2922 2974", "structure_Å": "Al1 0.00 0.00 2.27; C2 -1.12 1.30 3.26; H3 -0.67 1.79 4.14; H4 -2.01 0.75 3.61; C5 -1.45 2.31 2.14; H6 -2.45 2.76 2.37; C7 -0.42 3.45 2.04; H8 -0.61 4.23 2.81; H9 0.59 3.05 2.28; Cl10 2.59 -1.29 2.36; Cl11 -1.03 -2.12 2.36; Al(s) 0.55 0.26 -0.13; Al(s) -1.82 1.76 0.17; Al(s) -0.28 4.17 0.16; Al(s) 2.86 -1.43 0.10; Al(s) -1.07 -2.13 -0.01"}}, "notes": ["No barrier was sought between the gas and its adsorbed state."], "run_times": ["a search for a fragment's poses with the learned potential PET-MAD (95 atoms): 1,030 s on 16 vCPUs (Intel Xeon).", "a search for a step's saddles with the learned potential PET-MAD (95 atoms): 750 s on 16 vCPUs (AMD EPYC).", "rev-vdW-DF2 search for a saddle and its ends in our DFT code, with the learned potential PET-MAD choosing the steps (95 atoms): 758 s on 16 vCPUs (Intel Xeon).", "rev-vdW-DF2 relaxation of a slab in our DFT code (84 atoms): 53 s on 16 vCPUs (Intel Xeon).", "rev-vdW-DF2 single point on a slab in our DFT code, with a search for lower electronic states, 3 runs (84 to 95 atoms): 25 to 516 s each on 16 vCPUs (AMD EPYC, Intel Xeon).", "r²SCAN+rVV10 single point on a slab in our DFT code, with a search for lower electronic states, 2 runs (84 to 95 atoms): 214 to 261 s each on 16 vCPUs (Intel Xeon).", "optB88-vdW single point on a slab in our DFT code, with a search for lower electronic states, 2 runs (84 to 95 atoms): 37 to 62 s each on 16 vCPUs (AMD EPYC).", "RPBE single point on a slab in our DFT code, with a search for lower electronic states, 2 runs (84 to 95 atoms): 42 to 58 s each on 16 vCPUs (AMD EPYC, Intel Xeon).", "searches for saddles and their ends with a learned potential, and not DFT (95 atoms): 10 s on one shared H100.", "rev-vdW-DF2 force constants of an adsorbate by finite differences in our DFT code, 2 runs (95 atoms): 945 to 1,223 s each on 16 vCPUs (Intel Xeon)."]}